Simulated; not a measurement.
{"formula": "MgMoO4", "space_group": "P2/c", "property": "the electronic and static permittivities, Born charges and optical vibrations at Γ", "method": {"name": "the dielectric response, starting from the crystal as relaxed in LDA", "program": "our DFT code", "run_in": "LDA", "as_run": ["Our DFT code calculated the response to a field and the vibrations at Γ by perturbation theory in LDA, for the relaxed crystal. The k-mesh may be coarse for the vibrations. It wasn't refined further, since a small error in their forces would change the static permittivity by under 4%."], "by_quantity": ["birefringence: LDA, of the electrons alone, at long wavelengths; in size", "refractive index: LDA, of the electrons alone, at long wavelengths"], "in_general": "Perturbation theory gives the electronic permittivity and, except in most magnets, the Born charges. Where it can't take the ground state's functional, another stands in. Harmonic vibrations give the ions' part. Against measurements, r²SCAN's electronic permittivity was typically 5% off (HSE06's 2%), at worst 31% high or 66% low, and the top frequency 3%. Across 120 crystals, r²SCAN's static permittivity was typically 4% off below 20, and 21% above. Our DFT code gives the electrons' response and force constants. A repeat uses VASP. Our own scripts take slopes where runs give only forces or Berry phases, impose symmetry and sum rules, find the modes, and apply Gonze and Lee's formulas.", "caveats": ["This is the dense wolframite form. The usual form is in C2/m, and is calculated apart."]}, "notes": ["Our DFT code calculated the response to a field and the vibrations at Γ by perturbation theory in LDA, for the relaxed crystal. The k-mesh may be coarse for the vibrations. It wasn't refined further, since a small error in their forces would change the static permittivity by under 4%."], "values": {"electronic_permittivity": 4.93, "static_permittivity": 14.5, "refractive_index": 2.22, "birefringence": 0.279, "lowest_optical_vibration_at_Γ_in_cm⁻¹": 121, "highest_vibration_at_Γ_without_the_longitudinal_shift_in_cm⁻¹": 903, "highest_vibration_at_Γ_with_the_longitudinal_shift_in_cm⁻¹": 921}, "structure": {"cell": {"a": 4.639, "b": 5.616, "c": 4.836, "beta": 89.96}, "sites": [["Mg", "2e", 0, 0.1748, 0.25], ["Mo", "2f", 0.5, 0.6876, 0.25], ["O", "4g", 0.2416, 0.1203, 0.5981], ["O", "4g", 0.2833, 0.3942, 0.0629]], "relaxed_in": "LDA", "starting_structure": "a calculated one from the Materials Cloud three-dimensional crystals database, as copied in the data set Massive Atomic Diversity"}, "notes_on_the_results": {"notes": ["Electronic permittivity ε∞, with the ions held: 4.72 along b, and from 4.41 to 5.66 in the plane of a and c, with a mean of 4.93. Well below the gap and above the vibrations, the mean gives a refractive index of 2.220, and the birefringence is 0.279.", "Born charges in e, as means over directions: Mg +2.69 (principal values +2.37, +2.50 and +3.22), Mo +5.61 (principal values +4.18, +5.36 and +7.28), O1 −1.99 (principal values −3.74, −1.25 and −0.98), O2 −2.16 (principal values −3.77, −1.80 and −0.91).", "Static permittivity, with the ions free and the cell held: 11.6 along b, and from 12.2 to 19.9 in the plane of a and c, with a mean of 14.5. Of the 9.62 that the ions add to the mean, 2.31 comes from the vibration at 246 cm⁻¹ (kinetic energy 76% O and 22% Mo), 1.26 from that at 588 cm⁻¹ (82% O and 18% Mo) and 0.91 from that at 373 cm⁻¹ (65% Mg and 29% O). The lowest vibration that adds 0.1 or more is at 182 cm⁻¹ (77% O and 20% Mg), and adds 0.72. The polar vibrations' mean frequency, weighted by what each adds and taken over inverse squares, is 300 cm⁻¹.", "Optical vibrations at Γ, without the longitudinal shift, run from 121 to 903 cm⁻¹, and number 33. The lowest one's kinetic energy is 80% Mo and 15% O, and the highest one's 92% O. With the field that a long polar wave brings, the highest frequency in any direction is 921 cm⁻¹, and that vibration's kinetic energy is 79% O and 19% Mo."]}, "run_times": {"this_calculation": ["Our DFT code, LDA DFPT Γ-point phonons, permittivity and Born charges with their ground state (12 atoms, 108 k-points, further k-points of its own for the field's response): 14 s on 16 vCPUs (AMD EPYC)."]}}